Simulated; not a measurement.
{"formula": "La8RhSb2", "space_group": "C2/m", "property": "orbital make-up of the electronic states", "method": {"name": "r²SCAN, with Löwdin's projections of the states", "program": "our DFT code", "known_error": "In our tests on 61 crystals, our DFT code and VASP agreed within 0.05 eV on a centre and 1 point on a share nine times in ten, but another choice of orbitals often changes a share by 10 to 60% of itself, and typically moves a centre by 0.1 eV, or by 0.3 for an early metal's d and 0.7 for a metal's p."}, "notes": ["Our DFT code projects the states on free atoms' orbitals, made orthogonal by Löwdin's method, and our own script averages over energy, so counts and shares are approximate.", "A shell's centre is the mean energy of the middle 80% of its filled states, over all its element's atoms, and its marks are the means around their 10% and 90% points. Its count includes its share of the bonds, so a formally empty shell has one too.", "Energies are from the Fermi level, and states are counted down to −12 eV, or −17 for La 5d, Sb 5s and Sb 5p. A shell may have gaps between its marks, so its centre is a mean and needn't be a level. Weight in a distant band can pull a mark far out, and the centre too.", "Densities of states are of both spins, and are converged to about 5%, except beside narrow peaks and in dips. Those at the Fermi level are averaged over about 0.1 eV, so beside a steep edge they take in its tail.", "The rest of the states lies in shells that aren't named, such as most elements' outer s, or in no orbital, as between the atoms. Most metals' empty p shells aren't projected on, so their neighbours' counts and shares take in part of that weight.", "The d shell of La is wide enough to take in part of the neighbours' states, so its weight in the filled states and at the Fermi level can be too high.", "The f shell of La is empty in the free atom, so its count is mixed in from other states, and its weight in the filled states and at the Fermi level depends much on the projection.", "These states are calculated without spin–orbit coupling, which would split Sb 5p.", "The remaining notes are on the crystal's structure and ground state.", "r²SCAN can give a metal moments that are too large, or that the real one lacks, and can choose the wrong order."], "caution": "The crystal's structure or ground state is in some doubt; see the notes after the results.", "structure": {"cell": {"a": 19.168, "b": 4.447, "c": 8.904, "beta": 97.43}, "sites": [["La", "4i", 0.0891, 0, 0.5144], ["La", "4i", 0.1531, 0, 0.0152], ["La", "4i", 0.2906, 0, 0.64], ["La", "4i", 0.5014, 0, 0.2058], ["Rh", "2a", 0, 0, 0], ["Sb", "4i", 0.3196, 0, 0.2524]], "relaxed_in": "r²SCAN", "starting_structure": "a calculated one from the Alexandria database"}, "values": {"filled_shells": {"La 5d": {"electrons_per_atom": 2.2, "centre_eV": -1.43, "lower_mark_eV": -3.5, "upper_mark_eV": -0.3}, "La 4f": {"electrons_per_atom": 0.1, "centre_eV": -1.36, "lower_mark_eV": -3.0, "upper_mark_eV": -0.2}, "Rh 4d": {"electrons_per_atom": 8.3, "centre_eV": -2.8, "lower_mark_eV": -3.1, "upper_mark_eV": -2.3}, "Sb 5s": {"electrons_per_atom": 1.5, "centre_eV": -9.35, "lower_mark_eV": -9.5, "upper_mark_eV": -9.0}, "Sb 5p": {"electrons_per_atom": 3.6, "centre_eV": -2.7, "lower_mark_eV": -3.4, "upper_mark_eV": -1.5}}, "states_at_the_fermi_level_per_eV_per_atom": 0.75, "mean_states_per_eV_per_atom_in_ranges_from_the_fermi_level": {"−1.5 to 0 eV": 0.89, "−0.3 to 0 eV": 0.8, "0 to 0.3 eV": 0.98, "0 to 1.5 eV": 1.51}, "shares_at_the_fermi_level_percent": {"La 5d": 79, "La 4f": 7, "Sb 5p": 2, "Rh 4d": 1, "the rest": 10}, "states_at_the_fermi_level_per_eV_per_atom_of_its_element": {"La 5d": 0.81, "La 4f": 0.077, "Rh 4d": 0.11, "Sb 5s": 0.012, "Sb 5p": 0.095}}, "ground_state": {"method": "r²SCAN", "program": "our DFT code", "energy_above_hull_meV_per_atom": 81, "magnetic_order": "antiferromagnetic", "kind_of_order_is_decided_in_this_method": false}, "notes_on_the_results": {"notes": ["Within 1.5 eV of the Fermi level the density of states, per eV and atom and averaged over about 0.1 eV, is highest (2.75) at the upper end of that range. Within 1.5 eV of the Fermi level it is lowest (0.32) at the lower end of that range.", "The remaining notes are on the crystal's structure and ground state.", "The magnetic order is undecided, since the lowest states are too close to rank with confidence.", "Against the structure on which the magnetic orders were first compared, the lowest one's relaxation strains the crystal by up to 2.1% and shifts atoms by up to 0.12 Å."]}, "run_times": {"this_property": ["Our DFT code, r²SCAN single point with density of states (22 atoms, 192 k-points, 900-point k-mesh for the density of states, spin-polarised): 27 min on 16 vCPUs (Intel Xeon)."]}}